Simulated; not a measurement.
{"formula": "Cu2CdSiS4", "space_group": "Pmn2_1", "property": "relaxed structure and ground state", "method": {"name": "r²SCAN0", "program": "dft", "in_general": "The crystal is relaxed with density functional theory in a plane-wave PAW code, using r²SCAN0, a hybrid of r²SCAN with a quarter of exact exchange, with spin. DFT starts from a learned potential's guess (PET-MAD or PET-OMat) where that lies near the starting structure, and from the starting structure too where the guess goes far. A few collinear magnetic orders are tried wherever a moment survives, and the relaxation keeps the starting symmetry unless such an order lowers it. All this is at 0 K, for perfectly ordered crystals, without zero-point energy, spin–orbit coupling, a Hubbard U or long-range dispersion forces. Here r²SCAN relaxes each crystal first and searches its magnetic orders. r²SCAN0 then relaxes it again on a coarser k-mesh, and its energy is corrected to the usual mesh by the change that r²SCAN shows between the two. In HSE06, where we tested it, that leaves an error of about 2 meV per atom in an insulator, and up to 20 in a metal. Where both functionals give a crystal no moments and a gap of over 0.15 eV, and r²SCAN shows that the coarser mesh displaces its structure, that is corrected in the same way.", "caveats": ["r²SCAN0 is meant for wide gaps. In our tests, those that it put under 5 eV were 0.8 eV too wide on average."]}, "values": {"volume_Å3_per_atom": 19.24, "density_g_per_cm3": 4.27, "formation_energy_eV_per_atom": -0.754, "band_gap_eV": 3.33, "least_direct_gap_eV": 3.33, "magnetic_order": "none"}, "structure": {"cell": {"a": 7.617, "b": 6.472, "c": 6.244}, "sites": [["Cu", "4b", 0.2478, 0.1761, 0], ["Cd", "2a", 0, 0.3467, 0.4951], ["Si", "2a", 0, 0.6808, 0.9935], ["S", "2a", 0, 0.364, 0.9012], ["S", "2a", 0, 0.7049, 0.3337], ["S", "4b", 0.2232, 0.8382, 0.8687]], "relaxed_in": "r²SCAN0", "starting_structure": "a calculated one from the Materials Project", "before_relaxation": {"space_group": "Pmn2_1", "cell": {"a": 7.661, "b": 6.495, "c": 6.284}, "sites": [["Cu", "4b", 0.2482, 0.1756, 0], ["Cd", "2a", 0, 0.349, 0.497], ["Si", "2a", 0, 0.6812, 0.993], ["S", "2a", 0, 0.3594, 0.9047], ["S", "2a", 0, 0.7099, 0.3356], ["S", "4b", 0.2239, 0.8411, 0.8655]]}}, "notes_on_the_results": {"notes": ["Relaxed Cu₂CdSiS₄: space group Pmn2_1, 16 atoms in the primitive cell, 19.24 Å³ per atom, 4.27 g/cm³", "Neighbours: Cu has 4 S at 2.31 to 2.34 Å [CuS₄ tetrahedron, angles 103 to 112°]. Cd has 4 S (1 at 2.53, 1 at 2.54 and 2 at 2.55 Å) [CdS₄ tetrahedron]. Si has 4 S at 2.13 Å [SiS₄ tetrahedron]. S1 has 1 Si at 2.13 Å, 2 Cu at 2.33 Å and 1 Cd at 2.54 Å. S2 has 1 Si at 2.13 Å, 2 Cu at 2.32 Å and 1 Cd at 2.53 Å. S3 has 1 Si at 2.13 Å, 2 Cu at 2.31 and 2.34 Å and 1 Cd at 2.55 Å. The shortest Cu–Cd distance is 3.64 Å, Cu–Si 3.72 Å, Cu–Cu 3.77 Å and Cd–Si 3.79 Å.", "Formation energy: −0.754 eV per atom, from fcc Cu (space group Fm-3m), hcp Cd (space group P6_3/mmc), Si (space group Fd-3m) and orthorhombic S₈ (space group Fddd).", "Magnetism: no moments.", "r²SCAN had relaxed the crystal to 19.11 Å³ per atom.", "Band gap (r²SCAN0): 3.33 eV, direct, at Γ. On this structure r²SCAN's gap is 1.47 eV, and direct. r²SCAN0 is meant for wide gaps. In our tests, those that it put under 5 eV were 0.8 eV too wide on average."]}, "run_times": {"this_calculation": ["r²SCAN single point, 4 runs (16 atoms): from 15 s (3×3×3 k-mesh) to 58 s (192 k-points) on 4 vCPUs, summing to 2.7 min.", "r²SCAN relaxation (16 atoms, 36 k-points, 5 steps): 17 s on 4 vCPUs (AMD EPYC).", "r²SCAN0 relaxation (16 atoms, 3×3×3 k-mesh, 5 steps): 65 s on 16 vCPUs (AMD EPYC).", "r²SCAN single point with band energies (16 atoms, 36 k-points, bands at 72 k-points): 17 s on 16 vCPUs (Intel Xeon).", "r²SCAN single point with band energies (16 atoms, 36 k-points, bands at 4 k-points): 12 s on 4 vCPUs (AMD EPYC).", "r²SCAN0 single point with band energies (16 atoms, 54 k-points, bands at 1 k-point): 66 s on 16 vCPUs (Intel Xeon).", "Together these used 52 vCPU-minutes."]}}